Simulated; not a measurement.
{"formula": "SrMo6S8", "space_group": "R-3", "property": "dilute substitutional solute", "of": {"solute": "Sn"}, "method": {"name": "r²SCAN supercell, relaxed in a fixed cell and corrected for its strain", "program": "dft", "known_error": "In pure non-magnetic metals, plain r²SCAN missed 22 measured heats of solution by 0.13 eV on average and up to 0.5, 32 changes of volume by 0.6 Å³ and up to 3.8, with transition metals' the worst, and 18 bindings with a vacancy by 0.07 eV and up to 0.2, and all three heats at saturation were 0.3 to 0.7 eV too high; no compound was checked; no magnet was checked in this functional."}, "notes": ["One atom of Sn took the place of one of Sr or S or Mo in a ferromagnetic supercell of 60 atoms that repeats every 11.4 Å, and the atoms were relaxed in the fixed cell. Each of four unlike sites was calculated.", "An element's sites are numbered in the order in which the structure lists them."], "caution": "The crystal's structure or ground state is in some doubt; see the notes after the results.", "values": {"replaces": "Sr", "heat_of_solution_from_its_element_eV": 0.46, "chemical_potential_of_the_replaced_atom_for_that_heat_from_its_element_eV": -4.06, "heat_of_solution_at_saturation_eV": 0.46, "change_of_volume_Å3_per_solute_atom": -3.7}, "structure": {"cell": {"a": 9.314, "c": 11.624}, "sites": [["Sr", "3a", 0, 0, 0], ["Mo", "18f", 0.0134, 0.1704, 0.4053], ["S", "6c", 0, 0, 0.2467], ["S", "18f", 0.0115, 0.3768, 0.2517]], "relaxed_in": "r²SCAN", "starting_structure": "a measured one from the Crystallography Open Database"}, "ground_state": {"method": "r²SCAN", "program": "dft", "energy_above_hull_meV_per_atom": 0, "magnetic_order": "ferromagnetic", "kind_of_order_is_decided_in_this_method": false}, "notes_on_the_results": {"notes": ["Its heat of solution on Sr is 0.46 eV, counted from grey Sn (space group Fd-3m). That is for the growth of the host that favours the solute most, with a chemical potential, counted from the element at 0 K, of −4.06 eV for Sr, in equilibrium with elemental Mo and solid MoS₂ from the Materials Project. The heat would be 1.46 eV on S2, 2.06 eV on S1 and 2.79 eV on Mo, in the growth that favours each. So those differences needn't be site preferences. The Sn prefers the site of Sr to that of S2 by 1.08 eV where the host is grown poorest in Sr, the site of Sr to that of S2 by 0.30 eV where it is poorest in S, and the site of Sr to that of S2 by 0.72 eV where it is poorest in Mo. None of the compounds of Sn that were calculated would form first in that growth, so the heat at saturation is the same. The higher the heat at saturation, the less dissolves. r²SCAN puts grey tin about 0.1 eV too low beside the metal, which raises a heat that is counted from it.", "With the Sn on Sr, relaxing moves the nearest atoms: 8 S by 0.03 Å inwards. The Sn stays on the site, and as nearest neighbours has 8 S at 2.85 to 3.14 Å. By the cell's stress and the host's bulk modulus, each atom of Sn would shrink the crystal by 3.7 Å³, or 19% of a mean atom's volume. The Sn has next to no moment. It changes the crystal's net moment by −3.97 μB. The supercell loses most of its net moment, so a lone defect's effect on the moment may be very different.", "On S2 the Sn would change the volume by +2.4 Å³, ends 0.68 Å off the site, and has 4 Mo at 2.64 to 3.08 Å and 1 S at 2.97 Å. On S1 it would change the volume by +8.4 Å³, ends 0.84 Å off the site, and has 3 Mo at 2.74 to 3.14 Å, 3 S at 2.75 to 3.22 Å and 1 Sr at 3.09 Å. On Mo it would change the volume by +6.0 Å³, ends 0.55 Å off the site, and has 5 S at 2.52 to 2.69 Å.", "No site between the atoms was calculated. Each cell was relaxed again after the Sn had been pushed 0.3 Å off its place, so that no symmetry could hold it. That lowered the cell's energy by 0.37 eV for the lone Sn on S1, and the results above are for that form. A lower form may still have been missed. Zero-point motion and the entropy of vibrations are left out.", "The remaining notes are on the crystal's structure and ground state.", "The magnetic order is undecided, since a rougher run with opposed spins, which are slight within the atomic spheres, ended near or below parallel spins and wasn't followed up. DFT often gives a metal weak moments that the real one lacks, so this one's may not be real.", "The ground state's Fermi level lies about 0.4 eV below a gap of about 1.2 eV, with 2 holes between them for every 15 atoms."]}, "run_times": {"this_property": ["Choice of a supercell: 2 s on 16 vCPUs (AMD EPYC).", "r²SCAN single point, 14 runs: from 20 s (15 atoms, 500 k-points, spin-polarised) to 16 min (60 atoms, 5×5×5 k-mesh, spin-polarised) on 16 vCPUs (AMD EPYC), summing to 75 min.", "r²SCAN relaxation in a fixed cell, 20 runs (60 atoms, 3×3×3 k-mesh): from 1.7 min (spin-polarised, 5 steps) to 12 min (spin-polarised, 15 steps) on 16 vCPUs (AMD EPYC), summing to 1.9 h.", "Together these used 50 vCPU-hours.", "Its runs, timed or not, include those on the perfect crystal, but not any shared ones behind its elements' energies and its competing phases."]}}